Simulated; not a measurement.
{"material": "amorphous Hf₀.₆Al₀.₄O₁.₈ on SiGe", "family": "amorphous oxides melted in DFT on cubic channels", "design": {"channel": "SiGe", "host": "Hf", "guest": "Al", "share": 0.4, "nitrogen": 0}, "what": "one periodic stack of amorphous Hf₀.₆Al₀.₄O₁.₈ and SiGe(001), with two interfaces", "formula": "Al18Hf27Ge44O97Si44", "method": "A stack is periodic, with two abrupt interfaces on SiGe(001), and has no native oxide, interlayer, hydrogen or fixed charge. The insulator has just enough extra anions to take the electrons of the faces' cut bonds. The channel is an unstrained, ordered cell of eight atoms, and not a random alloy. The insulator was first melted and quenched between the faces by the learned potential PET-MAD. It was melted again by Langevin dynamics in r²SCAN (420 eV, Γ point, steps of 3 fs, every mass set to 25 u), for 3.6 ps at 4500 K, and cooled over 8.1 ps. The channel was held as the potential had left it, and its outer three planes were freed below 1100 K. Then r²SCAN relaxed it for up to about eight steps at one k-point, with the channel's inner planes held, and lined up the two sides by the potentials at their atoms. The insulator's edges are medians over 6 cells of the glass alone, which PET-MAD quenched and r²SCAN relaxed. They are from PBE0 with 1/ε∞ of exact exchange, in one snapshot of PET-MAD's zero-point and 300 K vibrations. The channel's edges are HSE06's at r²SCAN's lattice, with the valence edge raised as spin–orbit coupling raises r²SCAN's. The code is our DFT code, but for the channel's lattice and spin–orbit shift and the glass's ε∞, which are VASP's.", "check_against_measurements": {"summary": "This method failed its check, on eight pairs whose measured values were already known, all by internal photoemission in one group. The insulator's conduction edge over the channel's valence edge was 0.46 eV off about its mean miss (root mean square), where 0.35 was asked. The same stacks gave about 0.6 without the DFT melt, and one value for every pair would give 0.22. The edge lay 0.4 eV too low on silicon, on average, with ZrO₂'s 0.9 eV too low, and 0.4 eV too high on Ge and GaAs. Barriers for holes weren't scored. The channel's gap, which the barrier for electrons subtracts, is unchecked, as are the density, the permittivity and the bonds.", "properties": {}}, "caveats": ["The channel's faces keep much of the shape that the potential gave them. In trials, about three quarters of silicon's bonds to the insulator outlasted the DFT melt, and a third of Ge's and GaAs's. A silica-rich glass may melt only in part, as half or more of a silica layer's bonds outlasted it too.", "A stack has a gap if r²SCAN gives it over 0.3 eV at its one k-point. The others are averaged in, and the mean is unsound if they are the majority.", "By our own rule, a cell is partly crystallised if its cations' strongest Bragg peak is over half a perfect crystal's. Glassy ones have 0.15 to 0.4 of it, and some lie between.", "The hybrid's gaps of these glasses can miss those of real films by about 2 eV either way. Silica's is 9.9 eV against a measured 8.9 (Afanas'ev and Stesmans, 2000)."], "this_stack": {"electron_barrier_ev": 2.33, "hole_barrier_ev": 3.377, "r2scan_gap_at_one_k_point_ev": 0.012}, "mean_of_all_stacks": {"electron_barrier_ev": 2.24, "hole_barrier_ev": 3.463, "percent_with_a_gap": 50.0}, "partly_crystallised": false, "strongest_bragg_peak_of_the_cations": 0.234, "mean_atom_of_the_channel_faces": {"bonds_to_insulator_anions": 2.0, "bonds_to_insulator_cations": 0.0, "bonds_along_the_face": 0.125, "share_with_under_four_bonds": 0.0}, "largest_force_left_ev_angstrom": 0.029, "without_the_dft_melt": {"electron_barrier_ev": 2.027, "hole_barrier_ev": 3.676}, "share_of_face_bonds_that_outlasted_the_dft_melt": 0.65, "share_of_insulator_bonds_that_outlasted_it": 0.14, "oxygen_oxygen_bonds": 0, "structure_from_learned_potential": {"lattice_angstrom": [[11.106, 0.0, 0.0], [0.0, 11.106, 0.0], [0.0, 0.0, 31.295]], "sites_fractional": [["Si", 0.0105, 0.019, 0.4441], ["Ge", 0.224, 0.2272, 0.4473], ["Si", 0.0162, 0.5072, 0.4491], ["Ge", 0.2276, 0.716, 0.4388], ["Si", 0.5151, 0.0359, 0.4471], ["Ge", 0.7539, 0.2256, 0.4407], ["Si", 0.5298, 0.5255, 0.4433], ["Ge", 0.7172, 0.7508, 0.4511], ["Si", 0.1165, 0.373, 0.4014], ["Ge", 0.377, 0.1331, 0.4006], ["Si", 0.1171, 0.8745, 0.4019], ["Ge", 0.3823, 0.6161, 0.3967], ["Si", 0.6303, 0.3795, 0.4014], ["Ge", 0.8883, 0.1188, 0.3932], ["Si", 0.604, 0.8794, 0.4024], ["Ge", 0.8769, 0.6287, 0.4068], ["Si", 0.0052, 0.2533, 0.3533], ["Ge", 0.2487, 0.9991, 0.3572], ["Si", 0.9988, 0.7498, 0.3572], ["Ge", 0.2455, 0.4936, 0.3553], ["Si", 0.5052, 0.2547, 0.3562], ["Ge", 0.7416, 0.9948, 0.3558], ["Si", 0.4996, 0.7496, 0.3547], ["Ge", 0.7533, 0.5046, 0.3571], ["Si", 0.1223, 0.125, 0.3105], ["Ge", 0.3778, 0.375, 0.3105], ["Si", 0.1223, 0.625, 0.3105], ["Ge", 0.3778, 0.875, 0.3105], ["Si", 0.6223, 0.125, 0.3105], ["Ge", 0.8778, 0.375, 0.3105], ["Si", 0.6223, 0.625, 0.3105], ["Ge", 0.8778, 0.875, 0.3105], ["Si", 0.0027, 0.0, 0.2662], ["Ge", 0.2472, 0.25, 0.2662], ["Si", 0.0027, 0.5, 0.2662], ["Ge", 0.2472, 0.75, 0.2662], ["Si", 0.5027, 0.0, 0.2662], ["Ge", 0.7472, 0.25, 0.2662], ["Si", 0.5027, 0.5, 0.2662], ["Ge", 0.7472, 0.75, 0.2662], ["Si", 0.1223, 0.375, 0.2218], ["Ge", 0.3778, 0.125, 0.2218], ["Si", 0.1223, 0.875, 0.2218], ["Ge", 0.3778, 0.625, 0.2218], ["Si", 0.6223, 0.375, 0.2218], ["Ge", 0.8778, 0.125, 0.2218], ["Si", 0.6223, 0.875, 0.2218], ["Ge", 0.8778, 0.625, 0.2218], ["Si", 0.0027, 0.25, 0.1774], ["Ge", 0.2472, 0.0, 0.1774], ["Si", 0.0027, 0.75, 0.1774], ["Ge", 0.2472, 0.5, 0.1774], ["Si", 0.5027, 0.25, 0.1774], ["Ge", 0.7472, 0.0, 0.1774], ["Si", 0.5027, 0.75, 0.1774], ["Ge", 0.7472, 0.5, 0.1774], ["Si", 0.1223, 0.125, 0.1331], ["Ge", 0.3778, 0.375, 0.1331], ["Si", 0.1223, 0.625, 0.1331], ["Ge", 0.3778, 0.875, 0.1331], ["Si", 0.6223, 0.125, 0.1331], ["Ge", 0.8778, 0.375, 0.1331], ["Si", 0.6223, 0.625, 0.1331], ["Ge", 0.8778, 0.875, 0.1331], ["Si", 0.0009, 0.0001, 0.0869], ["Ge", 0.2515, 0.251, 0.088], ["Si", 0.9966, 0.5016, 0.089], ["Ge", 0.2428, 0.7568, 0.0889], ["Si", 0.507, 0.9983, 0.0893], ["Ge", 0.7471, 0.2547, 0.0842], ["Si", 0.5028, 0.4972, 0.0874], ["Ge", 0.7469, 0.7524, 0.088], ["Si", 0.1185, 0.3758, 0.0457], ["Ge", 0.3968, 0.1306, 0.0457], ["Si", 0.1158, 0.8727, 0.0409], ["Ge", 0.377, 0.6326, 0.048], ["Si", 0.6156, 0.3789, 0.0365], ["Ge", 0.8946, 0.1351, 0.0403], ["Si", 0.6261, 0.8829, 0.0417], ["Ge", 0.8954, 0.6492, 0.0446], ["Si", 0.0462, 0.2343, 0.9945], ["Ge", 0.2466, 0.0178, 0.0064], ["Si", 0.052, 0.7642, 0.9784], ["Ge", 0.2222, 0.5302, 0.0073], ["Si", 0.5238, 0.2209, 0.9906], ["Ge", 0.7489, 0.0274, 0.9959], ["Si", 0.5112, 0.7394, 0.0032], ["Ge", 0.7392, 0.5409, 0.0031], ["O", 0.3973, 0.9715, 0.8798], ["Hf", 0.126, 0.0229, 0.7422], ["Hf", 0.2062, 0.2907, 0.6798], ["O", 0.5837, 0.6806, 0.7919], ["O", 0.958, 0.627, 0.7297], ["Hf", 0.8865, 0.3285, 0.816], ["Al", 0.0361, 0.3354, 0.8987], ["Al", 0.8703, 0.9506, 0.7664], ["O", 0.9425, 0.0142, 0.7206], ["O", 0.6159, 0.6282, 0.467], ["O", 0.7232, 0.0142, 0.7674], ["O", 0.5481, 0.9219, 0.8188], ["O", 0.3764, 0.1886, 0.859], ["O", 0.1177, 0.608, 0.4603], ["O", 0.4288, 0.2229, 0.9516], ["Hf", 0.2963, 0.1405, 0.9155], ["O", 0.2981, 0.5079, 0.5366], ["Al", 0.6194, 0.3691, 0.5735], ["Hf", 0.4885, 0.5956, 0.8373], ["O", 0.7138, 0.2452, 0.8281], ["O", 0.9192, 0.7641, 0.8834], ["O", 0.5175, 0.1553, 0.7964], ["Al", 0.0598, 0.1207, 0.6034], ["O", 0.4491, 0.7721, 0.9565], ["Hf", 0.4013, 0.7344, 0.6124], ["Hf", 0.8925, 0.8781, 0.6082], ["O", 0.8528, 0.2201, 0.7637], ["O", 0.5807, 0.785, 0.6121], ["O", 0.3518, 0.8801, 0.775], ["Hf", 0.0579, 0.0822, 0.8426], ["O", 0.2491, 0.4437, 0.7052], ["O", 0.0675, 0.96, 0.5968], ["Hf", 0.0648, 0.7193, 0.6876], ["O", 0.4169, 0.4348, 0.8701], ["O", 0.9168, 0.3773, 0.6835], ["Hf", 0.3912, 0.0387, 0.8168], ["O", 0.8224, 0.5123, 0.8379], ["O", 0.4738, 0.7591, 0.8782], ["O", 0.9288, 0.465, 0.5834], ["O", 0.2818, 0.2709, 0.4963], ["O", 0.9106, 0.7906, 0.9681], ["Al", 0.4809, 0.1291, 0.5414], ["Hf", 0.5602, 0.2693, 0.6813], ["Hf", 0.7333, 0.1224, 0.6133], ["O", 0.991, 0.2865, 0.9513], ["O", 0.3077, 0.4671, 0.9654], ["O", 0.0902, 0.194, 0.717], ["O", 0.6184, 0.6525, 0.9791], ["O", 0.3067, 0.9769, 0.9549], ["O", 0.1253, 0.8056, 0.9343], ["O", 0.5575, 0.4379, 0.8073], ["Hf", 0.2703, 0.466, 0.9052], ["O", 0.7086, 0.8237, 0.5067], ["O", 0.8138, 0.2073, 0.4948], ["O", 0.161, 0.0451, 0.8897], ["O", 0.6189, 0.0631, 0.8822], ["O", 0.0807, 0.4958, 0.8903], ["O", 0.6301, 0.0812, 0.5558], ["O", 0.4007, 0.6067, 0.6521], ["Hf", 0.7582, 0.1526, 0.898], ["O", 0.8037, 0.7156, 0.5909], ["Hf", 0.3461, 0.8438, 0.7093], ["O", 0.5531, 0.0808, 0.6483], ["O", 0.46, 0.0422, 0.4941], ["Al", 0.9329, 0.6216, 0.5938], ["O", 0.7979, 0.5027, 0.9524], ["O", 0.1108, 0.1142, 0.4612], ["O", 0.6368, 0.3161, 0.8997], ["O", 0.655, 0.093, 0.4557], ["Hf", 0.3053, 0.8292, 0.9099], ["O", 0.4663, 0.684, 0.5525], ["O", 0.0431, 0.2641, 0.841], ["O", 0.9238, 0.1347, 0.6356], ["O", 0.8425, 0.0146, 0.5675], ["O", 0.1906, 0.1391, 0.6346], ["O", 0.2141, 0.0774, 0.7961], ["Hf", 0.6239, 0.8413, 0.7699], ["Hf", 0.0794, 0.6859, 0.8793], ["Hf", 0.7456, 0.4605, 0.8959], ["O", 0.2626, 0.7586, 0.5695], ["O", 0.3255, 0.612, 0.8143], ["Hf", 0.5261, 0.2906, 0.8474], ["O", 0.2045, 0.8135, 0.8517], ["O", 0.464, 0.4433, 0.4766], ["Hf", 0.9081, 0.3217, 0.5381], ["O", 0.8718, 0.3256, 0.8854], ["O", 0.3791, 0.0797, 0.579], ["O", 0.1598, 0.1432, 0.9818], ["O", 0.5052, 0.4543, 0.7129], ["Al", 0.374, 0.3845, 0.517], ["O", 0.5467, 0.8605, 0.7103], ["O", 0.0542, 0.6715, 0.8129], ["O", 0.8095, 0.0046, 0.9414], ["O", 0.6347, 0.2866, 0.7417], ["O", 0.609, 0.5798, 0.891], ["O", 0.6743, 0.8283, 0.9093], ["O", 0.9551, 0.8307, 0.6649], ["Al", 0.3209, 0.6587, 0.5288], ["O", 0.196, 0.2952, 0.9072], ["O", 0.9095, 0.9726, 0.4779], ["O", 0.5876, 0.3411, 0.6272], ["Al", 0.5735, 0.7075, 0.9223], ["Hf", 0.2282, 0.7408, 0.7919], ["O", 0.9573, 0.4344, 0.4887], ["Al", 0.8349, 0.8471, 0.9219], ["O", 0.9968, 0.589, 0.6457], ["Al", 0.5862, 0.91, 0.6525], ["O", 0.7342, 0.193, 0.6751], ["O", 0.656, 0.5179, 0.5593], ["Hf", 0.6444, 0.6921, 0.557], ["O", 0.1198, 0.3574, 0.6323], ["Al", 0.6838, 0.1699, 0.7778], ["Al", 0.1459, 0.8221, 0.5975], ["O", 0.4948, 0.2959, 0.5443], ["Hf", 0.3584, 0.0746, 0.6393], ["O", 0.025, 0.214, 0.5596], ["Al", 0.9895, 0.4325, 0.636], ["O", 0.6486, 0.1484, 0.9751], ["O", 0.759, 0.2814, 0.5744], ["O", 0.2739, 0.0098, 0.7033], ["O", 0.4128, 0.8939, 0.6477], ["O", 0.8885, 0.0799, 0.8642], ["Hf", 0.887, 0.6286, 0.7923], ["O", 0.3816, 0.2311, 0.6746], ["O", 0.8104, 0.7992, 0.7749], ["Hf", 0.9024, 0.184, 0.6998], ["O", 0.0179, 0.746, 0.5801], ["O", 0.0064, 0.9693, 0.7948], ["O", 0.1424, 0.8292, 0.736], ["Al", 0.5596, 0.9145, 0.8758], ["O", 0.103, 0.6256, 0.9847], ["O", 0.2088, 0.781, 0.65], ["Al", 0.6134, 0.4433, 0.7539], ["O", 0.2618, 0.6464, 0.9027], ["O", 0.7529, 0.5188, 0.7469], ["O", 0.3163, 0.6734, 0.7303], ["O", 0.3084, 0.7492, 0.4843], ["Hf", 0.7597, 0.0181, 0.512], ["Al", 0.3717, 0.5398, 0.7019], ["O", 0.7402, 0.9459, 0.6386], ["O", 0.9583, 0.4481, 0.776], ["Al", 0.8945, 0.4786, 0.7252]]}, "structure_after_r2scan_melt": {"lattice_angstrom": [[11.106, 0.0, 0.0], [0.0, 11.106, 0.0], [0.0, 0.0, 31.295]], "sites_fractional": [["Si", 0.0491, 0.0391, 0.4599], ["Ge", 0.2274, 0.2612, 0.4457], ["Si", 0.0135, 0.5117, 0.4364], ["Ge", 0.2324, 0.7279, 0.4381], ["Si", 0.5142, 0.0301, 0.4524], ["Ge", 0.7435, 0.2216, 0.4459], ["Si", 0.5252, 0.5373, 0.4435], ["Ge", 0.7351, 0.7508, 0.4467], ["Si", 0.1239, 0.3838, 0.3935], ["Ge", 0.3727, 0.1306, 0.4064], ["Si", 0.111, 0.8811, 0.4011], ["Ge", 0.3887, 0.628, 0.3953], ["Si", 0.6224, 0.376, 0.4043], ["Ge", 0.8943, 0.1175, 0.4006], ["Si", 0.616, 0.8888, 0.4043], ["Ge", 0.8711, 0.6326, 0.4], ["Si", 0.0027, 0.2515, 0.3542], ["Ge", 0.2473, 0.0042, 0.3587], ["Si", 0.0018, 0.7526, 0.3546], ["Ge", 0.2527, 0.5032, 0.3516], ["Si", 0.5005, 0.2526, 0.3582], ["Ge", 0.7487, 0.0017, 0.3574], ["Si", 0.5059, 0.7641, 0.3554], ["Ge", 0.7447, 0.4999, 0.3571], ["Si", 0.1223, 0.125, 0.3105], ["Ge", 0.3778, 0.375, 0.3105], ["Si", 0.1223, 0.625, 0.3105], ["Ge", 0.3778, 0.875, 0.3105], ["Si", 0.6223, 0.125, 0.3105], ["Ge", 0.8778, 0.375, 0.3105], ["Si", 0.6223, 0.625, 0.3105], ["Ge", 0.8778, 0.875, 0.3105], ["Si", 0.0027, 0.0, 0.2662], ["Ge", 0.2472, 0.25, 0.2662], ["Si", 0.0027, 0.5, 0.2662], ["Ge", 0.2472, 0.75, 0.2662], ["Si", 0.5027, 0.0, 0.2662], ["Ge", 0.7472, 0.25, 0.2662], ["Si", 0.5027, 0.5, 0.2662], ["Ge", 0.7472, 0.75, 0.2662], ["Si", 0.1223, 0.375, 0.2218], ["Ge", 0.3778, 0.125, 0.2218], ["Si", 0.1223, 0.875, 0.2218], ["Ge", 0.3778, 0.625, 0.2218], ["Si", 0.6223, 0.375, 0.2218], ["Ge", 0.8778, 0.125, 0.2218], ["Si", 0.6223, 0.875, 0.2218], ["Ge", 0.8778, 0.625, 0.2218], ["Si", 0.0027, 0.25, 0.1774], ["Ge", 0.2472, 0.0, 0.1774], ["Si", 0.0027, 0.75, 0.1774], ["Ge", 0.2472, 0.5, 0.1774], ["Si", 0.5027, 0.25, 0.1774], ["Ge", 0.7472, 0.0, 0.1774], ["Si", 0.5027, 0.75, 0.1774], ["Ge", 0.7472, 0.5, 0.1774], ["Si", 0.1223, 0.125, 0.1331], ["Ge", 0.3778, 0.375, 0.1331], ["Si", 0.1223, 0.625, 0.1331], ["Ge", 0.3778, 0.875, 0.1331], ["Si", 0.6223, 0.125, 0.1331], ["Ge", 0.8778, 0.375, 0.1331], ["Si", 0.6223, 0.625, 0.1331], ["Ge", 0.8778, 0.875, 0.1331], ["Si", 0.0045, 0.9924, 0.0888], ["Ge", 0.2535, 0.2497, 0.0891], ["Si", 0.999, 0.5003, 0.088], ["Ge", 0.2473, 0.75, 0.0879], ["Si", 0.501, 0.003, 0.0869], ["Ge", 0.7493, 0.2508, 0.0876], ["Si", 0.501, 0.4962, 0.0894], ["Ge", 0.7473, 0.7514, 0.0895], ["Si", 0.1211, 0.3681, 0.0464], ["Ge", 0.3833, 0.1312, 0.0417], ["Si", 0.1211, 0.877, 0.0399], ["Ge", 0.3813, 0.6227, 0.0439], ["Si", 0.6249, 0.3768, 0.0446], ["Ge", 0.8837, 0.1198, 0.0439], ["Si", 0.619, 0.8708, 0.045], ["Ge", 0.8852, 0.6358, 0.0446], ["Si", 0.0374, 0.2139, 0.0032], ["Ge", 0.2045, 0.0528, 0.005], ["Si", 0.0759, 0.7398, 0.9783], ["Ge", 0.23, 0.5081, 0.0035], ["Si", 0.5389, 0.2329, 0.9953], ["Ge", 0.7393, 0.0065, 0.0023], ["Si", 0.5256, 0.7255, 0.0009], ["Ge", 0.7397, 0.52, 0.0021], ["O", 0.8408, 0.0234, 0.8337], ["Hf", 0.3784, 0.0617, 0.6715], ["Hf", 0.3082, 0.7253, 0.647], ["O", 0.7853, 0.695, 0.817], ["O", 0.0217, 0.9069, 0.6848], ["Hf", 0.8452, 0.0741, 0.7645], ["Al", 0.738, 0.1314, 0.8493], ["Al", 0.3909, 0.7494, 0.7464], ["O", 0.1072, 0.3539, 0.6991], ["O", 0.6239, 0.6336, 0.4592], ["O", 0.7717, 0.0964, 0.7006], ["O", 0.9427, 0.8292, 0.8831], ["O", 0.3547, 0.0928, 0.8142], ["O", 0.1056, 0.6132, 0.4598], ["O", 0.5159, 0.2906, 0.9482], ["Hf", 0.1948, 0.4659, 0.8933], ["O", 0.4301, 0.5052, 0.4794], ["Al", 0.9662, 0.2848, 0.4968], ["Hf", 0.7441, 0.3794, 0.8224], ["O", 0.8163, 0.4927, 0.8667], ["O", 0.3812, 0.8816, 0.8693], ["O", 0.171, 0.2274, 0.7943], ["Al", 0.9092, 0.8764, 0.5264], ["O", 0.4542, 0.7877, 0.9606], ["Hf", 0.5599, 0.5471, 0.5979], ["Hf", 0.1402, 0.266, 0.6449], ["O", 0.3742, 0.3062, 0.7569], ["O", 0.6237, 0.6088, 0.6551], ["O", 0.4849, 0.8484, 0.775], ["Hf", 0.009, 0.9442, 0.8407], ["O", 0.0296, 0.9862, 0.5954], ["O", 0.1823, 0.9894, 0.4738], ["Hf", 0.0563, 0.3294, 0.7618], ["O", 0.547, 0.4317, 0.7133], ["O", 0.8888, 0.5197, 0.7158], ["Hf", 0.9017, 0.3657, 0.9154], ["O", 0.5404, 0.6171, 0.8498], ["O", 0.6347, 0.8575, 0.8387], ["O", 0.4396, 0.7286, 0.693], ["O", 0.2609, 0.7446, 0.495], ["O", 0.9441, 0.7386, 0.9564], ["Al", 0.194, 0.9616, 0.6084], ["Hf", 0.0602, 0.8718, 0.7449], ["Hf", 0.0444, 0.5297, 0.6804], ["O", 0.0188, 0.6133, 0.8304], ["O", 0.5646, 0.3682, 0.8376], ["O", 0.935, 0.2196, 0.7324], ["O", 0.6293, 0.6319, 0.9844], ["O", 0.2649, 0.9955, 0.9564], ["O", 0.1056, 0.6109, 0.9989], ["O", 0.3479, 0.3737, 0.8651], ["Hf", 0.4294, 0.5072, 0.8241], ["O", 0.7939, 0.7996, 0.4965], ["O", 0.9955, 0.5587, 0.5505], ["O", 0.7954, 0.4441, 0.9563], ["O", 0.5843, 0.1037, 0.8609], ["O", 0.1181, 0.0459, 0.8726], ["O", 0.5262, 0.8945, 0.5734], ["O", 0.0461, 0.4343, 0.6244], ["Hf", 0.9162, 0.6377, 0.8814], ["O", 0.9713, 0.4271, 0.4749], ["Hf", 0.6952, 0.8271, 0.7754], ["O", 0.3215, 0.9093, 0.6432], ["O", 0.4536, 0.9941, 0.4968], ["Al", 0.5952, 0.7711, 0.6767], ["O", 0.266, 0.477, 0.9495], ["O", 0.0728, 0.1894, 0.4659], ["O", 0.7524, 0.715, 0.9048], ["O", 0.6227, 0.1263, 0.4612], ["Hf", 0.3202, 0.8571, 0.9274], ["O", 0.7083, 0.8316, 0.6399], ["O", 0.2596, 0.5775, 0.8465], ["O", 0.2157, 0.1019, 0.6349], ["O", 0.2364, 0.7861, 0.7447], ["O", 0.3478, 0.2729, 0.6636], ["O", 0.5397, 0.9393, 0.6853], ["Hf", 0.4806, 0.9626, 0.8282], ["Hf", 0.1745, 0.6556, 0.7911], ["Hf", 0.9024, 0.5783, 0.7798], ["O", 0.6775, 0.6638, 0.5699], ["O", 0.5537, 0.3671, 0.6249], ["Hf", 0.4889, 0.2556, 0.8873], ["O", 0.1082, 0.3155, 0.8814], ["O", 0.41, 0.6388, 0.6079], ["Hf", 0.9058, 0.1298, 0.5804], ["O", 0.0181, 0.5156, 0.9127], ["O", 0.9394, 0.649, 0.6416], ["O", 0.7911, 0.2581, 0.8791], ["O", 0.7522, 0.2092, 0.7989], ["Al", 0.3342, 0.4478, 0.5183], ["O", 0.2753, 0.3147, 0.4956], ["O", 0.1149, 0.8253, 0.8125], ["O", 0.7883, 0.9576, 0.9518], ["O", 0.2884, 0.0746, 0.7243], ["O", 0.8598, 0.887, 0.7588], ["O", 0.3513, 0.1558, 0.8977], ["O", 0.0221, 0.0261, 0.7788], ["Al", 0.4255, 0.9972, 0.5521], ["O", 0.3649, 0.6133, 0.7758], ["O", 0.9608, 0.0084, 0.4993], ["O", 0.7683, 0.3488, 0.6755], ["Al", 0.6617, 0.7116, 0.8588], ["Hf", 0.6951, 0.5163, 0.7077], ["O", 0.8202, 0.2368, 0.4951], ["Al", 0.8422, 0.831, 0.9281], ["O", 0.5219, 0.1698, 0.6997], ["Al", 0.0973, 0.4232, 0.5692], ["O", 0.669, 0.7145, 0.7261], ["O", 0.7511, 0.4573, 0.594], ["Hf", 0.8548, 0.6007, 0.5869], ["O", 0.2019, 0.5204, 0.5374], ["Al", 0.6215, 0.0511, 0.7101], ["Al", 0.1979, 0.8812, 0.5136], ["O", 0.061, 0.7995, 0.523], ["Hf", 0.4003, 0.2918, 0.6005], ["O", 0.9723, 0.1897, 0.6416], ["Al", 0.1114, 0.6423, 0.5186], ["O", 0.6308, 0.1209, 0.987], ["O", 0.8097, 0.9832, 0.5594], ["O", 0.4363, 0.1273, 0.5856], ["O", 0.003, 0.2836, 0.5521], ["O", 0.7235, 0.5009, 0.7745], ["Hf", 0.216, 0.1813, 0.8584], ["O", 0.7614, 0.1923, 0.6073], ["O", 0.4382, 0.4307, 0.5604], ["Hf", 0.9819, 0.8297, 0.6299], ["O", 0.2672, 0.95, 0.5577], ["O", 0.6609, 0.0053, 0.764], ["O", 0.9847, 0.2588, 0.958], ["Al", 0.3043, 0.1706, 0.7684], ["O", 0.1769, 0.759, 0.94], ["O", 0.8837, 0.7813, 0.5758], ["Al", 0.8582, 0.2163, 0.6814], ["O", 0.0115, 0.7005, 0.7499], ["O", 0.196, 0.6142, 0.6758], ["O", 0.148, 0.7942, 0.6148], ["O", 0.2218, 0.3279, 0.5897], ["Hf", 0.6904, 0.8485, 0.5789], ["Al", 0.7091, 0.332, 0.6235], ["O", 0.9225, 0.3941, 0.7977], ["O", 0.1068, 0.5065, 0.7608], ["Al", 0.4512, 0.3112, 0.7092]]}, "structure_after_r2scan": {"lattice_angstrom": [[11.106, 0.0, 0.0], [0.0, 11.106, 0.0], [0.0, 0.0, 31.295]], "sites_fractional": [["Si", 0.0444, 0.0461, 0.4613], ["Ge", 0.2287, 0.2619, 0.4453], ["Si", 0.0144, 0.5126, 0.4361], ["Ge", 0.2275, 0.7263, 0.4382], ["Si", 0.511, 0.0315, 0.4506], ["Ge", 0.7393, 0.2229, 0.4453], ["Si", 0.5264, 0.5388, 0.4442], ["Ge", 0.7365, 0.749, 0.4468], ["Si", 0.1255, 0.3839, 0.3936], ["Ge", 0.3686, 0.1278, 0.4042], ["Si", 0.1085, 0.8781, 0.4009], ["Ge", 0.3867, 0.6291, 0.3959], ["Si", 0.6218, 0.3772, 0.4041], ["Ge", 0.891, 0.1144, 0.4016], ["Si", 0.6143, 0.8854, 0.4045], ["Ge", 0.8724, 0.6327, 0.3999], ["Si", 0.0019, 0.2484, 0.3547], ["Ge", 0.2444, 0.9982, 0.3573], ["Si", 0.0002, 0.7506, 0.3546], ["Ge", 0.2545, 0.5053, 0.3525], ["Si", 0.4989, 0.2515, 0.358], ["Ge", 0.7486, 0.9989, 0.3572], ["Si", 0.5072, 0.7602, 0.3548], ["Ge", 0.7458, 0.4987, 0.3567], ["Si", 0.1223, 0.125, 0.3105], ["Ge", 0.3778, 0.375, 0.3105], ["Si", 0.1223, 0.625, 0.3105], ["Ge", 0.3778, 0.875, 0.3105], ["Si", 0.6223, 0.125, 0.3105], ["Ge", 0.8778, 0.375, 0.3105], ["Si", 0.6223, 0.625, 0.3105], ["Ge", 0.8778, 0.875, 0.3105], ["Si", 0.0027, 0.0, 0.2662], ["Ge", 0.2472, 0.25, 0.2662], ["Si", 0.0027, 0.5, 0.2662], ["Ge", 0.2472, 0.75, 0.2662], ["Si", 0.5027, 0.0, 0.2662], ["Ge", 0.7472, 0.25, 0.2662], ["Si", 0.5027, 0.5, 0.2662], ["Ge", 0.7472, 0.75, 0.2662], ["Si", 0.1223, 0.375, 0.2218], ["Ge", 0.3778, 0.125, 0.2218], ["Si", 0.1223, 0.875, 0.2218], ["Ge", 0.3778, 0.625, 0.2218], ["Si", 0.6223, 0.375, 0.2218], ["Ge", 0.8778, 0.125, 0.2218], ["Si", 0.6223, 0.875, 0.2218], ["Ge", 0.8778, 0.625, 0.2218], ["Si", 0.0027, 0.25, 0.1774], ["Ge", 0.2472, 0.0, 0.1774], ["Si", 0.0027, 0.75, 0.1774], ["Ge", 0.2472, 0.5, 0.1774], ["Si", 0.5027, 0.25, 0.1774], ["Ge", 0.7472, 0.0, 0.1774], ["Si", 0.5027, 0.75, 0.1774], ["Ge", 0.7472, 0.5, 0.1774], ["Si", 0.1223, 0.125, 0.1331], ["Ge", 0.3778, 0.375, 0.1331], ["Si", 0.1223, 0.625, 0.1331], ["Ge", 0.3778, 0.875, 0.1331], ["Si", 0.6223, 0.125, 0.1331], ["Ge", 0.8778, 0.375, 0.1331], ["Si", 0.6223, 0.625, 0.1331], ["Ge", 0.8778, 0.875, 0.1331], ["Si", 0.0022, 0.9927, 0.0881], ["Ge", 0.2541, 0.248, 0.0896], ["Si", 0.0028, 0.4975, 0.0886], ["Ge", 0.248, 0.7508, 0.0862], ["Si", 0.4991, 0.0019, 0.087], ["Ge", 0.7511, 0.2488, 0.0881], ["Si", 0.5031, 0.497, 0.0884], ["Ge", 0.748, 0.7504, 0.0891], ["Si", 0.1209, 0.3626, 0.0462], ["Ge", 0.3832, 0.1351, 0.0402], ["Si", 0.1174, 0.8717, 0.0395], ["Ge", 0.3826, 0.6219, 0.0431], ["Si", 0.6253, 0.3737, 0.0437], ["Ge", 0.8835, 0.1208, 0.0441], ["Si", 0.6182, 0.8696, 0.0446], ["Ge", 0.8852, 0.6309, 0.0453], ["Si", 0.0389, 0.2102, 0.0022], ["Ge", 0.2058, 0.0491, 0.0059], ["Si", 0.0754, 0.7369, 0.9784], ["Ge", 0.2308, 0.505, 0.0041], ["Si", 0.5393, 0.2338, 0.995], ["Ge", 0.7351, 0.0087, 0.0025], ["Si", 0.5272, 0.7231, 0.9993], ["Ge", 0.7408, 0.517, 0.0023], ["O", 0.8408, 0.0281, 0.8344], ["Hf", 0.3765, 0.0584, 0.6729], ["Hf", 0.3086, 0.7227, 0.6471], ["O", 0.7799, 0.6957, 0.8157], ["O", 0.0191, 0.8999, 0.6849], ["Hf", 0.8423, 0.0775, 0.7654], ["Al", 0.7359, 0.1341, 0.8504], ["Al", 0.388, 0.7512, 0.7471], ["O", 0.1073, 0.3549, 0.6993], ["O", 0.6319, 0.6287, 0.4606], ["O", 0.7723, 0.0936, 0.7008], ["O", 0.9388, 0.8312, 0.8832], ["O", 0.3532, 0.0968, 0.8142], ["O", 0.1091, 0.6118, 0.4594], ["O", 0.5145, 0.2932, 0.9482], ["Hf", 0.1932, 0.4657, 0.8938], ["O", 0.4319, 0.513, 0.4809], ["Al", 0.9627, 0.2898, 0.4965], ["Hf", 0.7396, 0.3813, 0.8228], ["O", 0.8187, 0.4923, 0.8677], ["O", 0.3782, 0.885, 0.8698], ["O", 0.168, 0.2291, 0.7945], ["Al", 0.9089, 0.877, 0.5268], ["O", 0.4569, 0.7847, 0.9593], ["Hf", 0.562, 0.5436, 0.5981], ["Hf", 0.1438, 0.2655, 0.6453], ["O", 0.3709, 0.3032, 0.7558], ["O", 0.6281, 0.6045, 0.6552], ["O", 0.4796, 0.849, 0.777], ["Hf", 0.0071, 0.9479, 0.8409], ["O", 0.0306, 0.9856, 0.596], ["O", 0.1779, 0.993, 0.4727], ["Hf", 0.054, 0.3319, 0.7623], ["O", 0.548, 0.4262, 0.7134], ["O", 0.8882, 0.5208, 0.7168], ["Hf", 0.905, 0.3642, 0.915], ["O", 0.5368, 0.6196, 0.8513], ["O", 0.6309, 0.8591, 0.8395], ["O", 0.4376, 0.728, 0.6937], ["O", 0.2589, 0.7472, 0.4944], ["O", 0.9418, 0.7355, 0.9565], ["Al", 0.1966, 0.9585, 0.6079], ["Hf", 0.0586, 0.8716, 0.7453], ["Hf", 0.0439, 0.5285, 0.6808], ["O", 0.016, 0.6149, 0.8306], ["O", 0.5611, 0.374, 0.8393], ["O", 0.9332, 0.2194, 0.7335], ["O", 0.6294, 0.6272, 0.9839], ["O", 0.2689, 0.9956, 0.9568], ["O", 0.104, 0.6066, 0.9992], ["O", 0.3432, 0.3716, 0.865], ["Hf", 0.4251, 0.5099, 0.826], ["O", 0.7939, 0.805, 0.4957], ["O", 0.9963, 0.5584, 0.5499], ["O", 0.8017, 0.4436, 0.9566], ["O", 0.5811, 0.1092, 0.8609], ["O", 0.1147, 0.0486, 0.8729], ["O", 0.5275, 0.8949, 0.57], ["O", 0.0502, 0.4328, 0.6245], ["Hf", 0.9194, 0.6383, 0.8826], ["O", 0.9678, 0.4315, 0.4749], ["Hf", 0.6932, 0.827, 0.776], ["O", 0.3237, 0.9063, 0.6426], ["O", 0.4451, 0.9956, 0.4942], ["Al", 0.5954, 0.773, 0.6782], ["O", 0.2657, 0.4695, 0.95], ["O", 0.0731, 0.1968, 0.4662], ["O", 0.7513, 0.7159, 0.9043], ["O", 0.6213, 0.1229, 0.4607], ["Hf", 0.3204, 0.8553, 0.928], ["O", 0.7046, 0.829, 0.6402], ["O", 0.2569, 0.5804, 0.848], ["O", 0.2189, 0.1002, 0.6349], ["O", 0.2323, 0.7888, 0.7454], ["O", 0.3462, 0.2735, 0.6633], ["O", 0.538, 0.9372, 0.6863], ["Hf", 0.4784, 0.9639, 0.8284], ["Hf", 0.1719, 0.656, 0.7919], ["Hf", 0.9, 0.5772, 0.7796], ["O", 0.678, 0.6613, 0.5693], ["O", 0.556, 0.3625, 0.6245], ["Hf", 0.4862, 0.2571, 0.8871], ["O", 0.1026, 0.3153, 0.8801], ["O", 0.4143, 0.6385, 0.6081], ["Hf", 0.9109, 0.1268, 0.5796], ["O", 0.0225, 0.5169, 0.913], ["O", 0.9391, 0.6457, 0.6412], ["O", 0.7883, 0.2599, 0.8797], ["O", 0.747, 0.212, 0.7993], ["Al", 0.3376, 0.447, 0.5173], ["O", 0.2819, 0.3143, 0.4941], ["O", 0.1084, 0.8253, 0.8124], ["O", 0.7852, 0.9565, 0.9523], ["O", 0.2852, 0.07, 0.7249], ["O", 0.8553, 0.8885, 0.7586], ["O", 0.3501, 0.1557, 0.8976], ["O", 0.0203, 0.0269, 0.7789], ["Al", 0.4256, 0.9963, 0.55], ["O", 0.3625, 0.6148, 0.777], ["O", 0.9605, 0.0159, 0.5023], ["O", 0.7707, 0.3484, 0.6743], ["Al", 0.6622, 0.7125, 0.8583], ["Hf", 0.6948, 0.5114, 0.7075], ["O", 0.8144, 0.2424, 0.4946], ["Al", 0.8398, 0.8312, 0.9286], ["O", 0.5195, 0.1642, 0.6991], ["Al", 0.0966, 0.4238, 0.5689], ["O", 0.6678, 0.7135, 0.7267], ["O", 0.7491, 0.4532, 0.5917], ["Hf", 0.8547, 0.5973, 0.5862], ["O", 0.2047, 0.5184, 0.537], ["Al", 0.6229, 0.05, 0.7108], ["Al", 0.1938, 0.8848, 0.5127], ["O", 0.0573, 0.7995, 0.5219], ["Hf", 0.4022, 0.2892, 0.5995], ["O", 0.9758, 0.1901, 0.642], ["Al", 0.113, 0.6431, 0.5182], ["O", 0.6314, 0.1235, 0.9857], ["O", 0.8092, 0.9823, 0.561], ["O", 0.4363, 0.1273, 0.5821], ["O", 0.0034, 0.2844, 0.5512], ["O", 0.721, 0.4977, 0.7741], ["Hf", 0.2158, 0.1834, 0.8586], ["O", 0.767, 0.1915, 0.606], ["O", 0.4403, 0.4276, 0.5597], ["Hf", 0.9841, 0.8265, 0.6299], ["O", 0.2685, 0.951, 0.5563], ["O", 0.6554, 0.0083, 0.7651], ["O", 0.9865, 0.2564, 0.9567], ["Al", 0.3013, 0.1697, 0.7681], ["O", 0.1756, 0.757, 0.9403], ["O", 0.8815, 0.7783, 0.5752], ["Al", 0.8606, 0.2161, 0.6821], ["O", 0.0096, 0.7007, 0.7501], ["O", 0.1933, 0.6153, 0.6755], ["O", 0.1509, 0.794, 0.614], ["O", 0.2223, 0.326, 0.5899], ["Hf", 0.6897, 0.8467, 0.5792], ["Al", 0.7105, 0.3277, 0.6224], ["O", 0.9219, 0.3971, 0.7986], ["O", 0.1073, 0.5057, 0.7619], ["Al", 0.4506, 0.3079, 0.7087]]}, "definitions": "The barrier for holes is the channel's valence edge less the insulator's, and that for electrons is the insulator's conduction edge less the channel's. By our own rule, the glass's valence edge passes over one filled level for every 20 anions, which in oxides usually puts it 0.2 to 0.7 eV under the highest, and with nitrogen can put it further. Its conduction edge passes over up to as many empty levels that are spread over fewer than ten atoms.", "run_times": ["r²SCAN and HSE06 on the channel's crystal in our DFT code (8 atoms): 40 s on 16 vCPUs (AMD EPYC).", "melt, quench and vibrations of the glass with PET-MAD, 6 runs (112 atoms): 1,629 to 2,533 s each on 4 vCPUs (AMD EPYC).", "r²SCAN relaxation of the glass in our DFT code, 6 runs (112 atoms): 223 to 724 s each on 16 vCPUs (AMD EPYC, Intel Xeon).", "levels of the glass in our DFT code, once with HSE06 and twice with dielectric-dependent PBE0, 6 runs (112 atoms): 414 to 774 s each on 16 vCPUs (AMD EPYC, Intel Xeon).", "melt and quench of the insulator on the channel with PET-MAD, 4 runs (230 atoms): 605 to 2,237 s each on 16 vCPUs (AMD EPYC, Intel Xeon).", "r²SCAN dynamics of the stack in our DFT code, 156 runs (230 atoms): 985 to 4,867 s each on 16 vCPUs (AMD EPYC, Intel Xeon).", "r²SCAN relaxation of the stack in our DFT code, 8 runs (230 atoms): 220 to 393 s each on 16 vCPUs (AMD EPYC)."]}